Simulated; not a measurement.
{"formula": "LaFe2Si", "space_group": "R3m", "property": "magnetic ground state among collinear orders", "method": {"name": "r²SCAN", "program": "dft", "known_error": "On metals of V to Ni other than oxides and halides in our tests, it told rightly whether a magnet has a net moment or is an antiferromagnet in 82 of 96, made strong magnets' net moments 14% too large on average, and gave moments to 13 of 22 that have no magnetic order. Its competing phases and elements may have used any of our builds. Put on one zero, their energies agreed within 0.13 meV per atom in nine of ten, but about one magnetic run in fifty ended in another state."}, "notes": ["The moments are spins alone, and a site's is that within a sphere whose radius is about 0.4 of its atom's shortest bond.", "A label such as Fe1 counts that element's sites, in the structure's order.", "Moments that are too large can reverse the polarisation's sign, as they do in iron.", "r²SCAN puts the magnetic metals Cr, Fe and Co too low in energy beside many of their compounds, so one that has been made can seem unstable, most of all where that element is among its competing phases.", "In our tests r²SCAN made most magnetic metals' net moments too large, a few by over half. A weak moment can be several times too large, and even a large one may not be real."], "caution": "Some of these results are doubtful; see the notes after them.", "structure": {"cell": {"a": 4.063, "c": 16.05}, "sites": [["La", "3a", 0, 0, 0], ["Fe", "3a", 0, 0, 0.1973], ["Fe", "3a", 0, 0, 0.5066], ["Si", "3a", 0, 0, 0.8096]], "relaxed_in": "r²SCAN", "starting_structure": "a calculated one from the Alexandria database"}, "values": {"magnetic_order": "ferromagnetic", "kind_of_order_is_decided_in_this_method": false, "net_moment_μB_per_formula_unit": 3.72, "magnetisation_T": 0.57, "site_moments_μB": {"La": -0.26, "Fe1": 2.47, "Fe2": 2.23, "Si": -0.04}, "spin_polarisation_at_fermi_level_percent": -54, "list_of_orders": [{"order": "parallel spins", "energy_meV_per_magnetic_atom": 0}, {"order": "spins opposed in none of the Fe1–Fe2 pairs at 2.38 Å and half at 4.97 Å", "energy_meV_per_magnetic_atom": 16.3}, {"order": "spins opposed in none of the Fe1–Fe2 pairs at 2.38 Å and all at 4.97 Å", "energy_meV_per_magnetic_atom": 38}, {"order": "spins opposed in 1/3 of the Fe1–Fe2 pairs at 2.38 Å and all at 4.97 Å", "energy_meV_per_magnetic_atom": 75}, {"order": "spins opposed in all of the Fe1–Fe2 pairs at 2.38 Å and all at 4.97 Å", "energy_meV_per_magnetic_atom": 339}]}, "ground_state": {"method": "r²SCAN", "program": "dft", "energy_above_hull_meV_per_atom": 145}, "notes_on_the_results": {"notes": ["By their coarse meshes of k-points, the list's energies can be several meV off.", "The polarisation is averaged over about 0.1 eV, and is negative since it favours the minority spin.", "The magnetic order is undecided, since the lowest states are too close to rank with confidence. One of them has opposed spins and no net moment, and the values are for another. The opposed moments on La are too small to count in the order's name, and over 0.5 μB they would make it ferrimagnetic.", "This is the lowest state found from 16 collinear starts. The list's distances and energies, per Fe, are from rougher runs with fewer k-points, on the structure relaxed from parallel spins. With the two compared states relaxed and with the full k-points, the best other state lies 3.5 meV per Fe higher. The best other state turns over less often than the simplest orders do, as with two layers up and two down, or unevenly, as with one spin in four. Against parallel spins, the lowest of the simplest lies at +24 meV per Fe with the full k-points. The list leaves out further states, from +78 up.", "The best other state, which lay at +16.3 meV per Fe in the rougher runs, has relaxed into a structure that differs from the ground state's by shifts of up to 0.11 Å. A start with parallel spins that is relaxed from there reaches no clearly lower form."]}}